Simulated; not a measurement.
{"formula": "Na3NbO4", "space_group": "C2/m", "property": "Bader charges", "method": {"name": "r²SCAN, with Bader's analysis of the density", "program": "our DFT code", "known_error": "In our tests on over 100 crystals, our DFT code's and VASP's mean charges of an element differed by 0.01 e in the median, and by about 0.3 e at most, in perchlorates, where our DFT code's match a calculation with all the electrons."}, "notes": ["Sites are numbered by element in the order of the structure's list, and are given only where an element's atoms differ by 0.05 e or more.", "A Bader charge is not an oxidation state: in a salt it's usually smaller, and in an alloy it also counts how the atoms share the space.", "Our own script averages the atoms' charges, and gives any maximum of the density on a bond between two like atoms of a non-metal or metalloid to those atoms.", "The remaining notes are on the crystal's structure and ground state.", "In a wide-gap oxide of Ti, V, Nb, Ta, Mo or W, the gap in r²SCAN is typically 0 to 15% below the measured edge of absorption, by our tests."], "structure": {"cell": {"a": 11.077, "b": 12.959, "c": 5.717, "beta": 109.3}, "sites": [["Na", "2a", 0, 0, 0], ["Na", "2b", 0, 0.5, 0], ["Na", "4f", 0.25, 0.25, 0.5], ["Na", "4g", 0, 0.2408, 0], ["Na", "4h", 0, 0.124, 0.5], ["Na", "8j", 0.2456, 0.3734, 0.0203], ["Nb", "4h", 0, 0.3662, 0.5], ["Nb", "4i", 0.2388, 0, 0.47], ["O", "4i", 0.1546, 0, 0.7074], ["O", "4i", 0.3872, 0, 0.3016], ["O", "8j", 0.1042, 0.271, 0.7258], ["O", "8j", 0.1202, 0.3881, 0.3092], ["O", "8j", 0.1455, 0.1082, 0.2682]], "relaxed_in": "r²SCAN", "starting_structure": "a measured one from the Crystallography Open Database"}, "values": {"mean_charges_e": {"Na": 0.87, "Nb": 2.78, "O": -1.35}, "charges_of_unlike_sites_e": {"O1": -1.33, "O2": -1.4, "O3": -1.32, "O4": -1.37, "O5": -1.33}, "mean_basin_volumes_Å3": {"Na": 8.0, "Nb": 9.3, "O": 15.9}}, "ground_state": {"method": "r²SCAN", "program": "our DFT code", "energy_above_hull_meV_per_atom": 0, "magnetic_order": "none"}, "run_times": {"this_property": ["Our DFT code, r²SCAN single point with Bader charges (32 atoms, 112 k-points): 21 s on 16 vCPUs (AMD EPYC)."]}}